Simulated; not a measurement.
{"guest": "C", "face": "Al₃Sc(111)", "about": "C on the face and between the atoms under it. That bears on whether it gathers at the face of a growing film of Al3Sc, or is buried in it. The face was cut from the crystal with a = 4.09 Å, with Al and Sc outermost.", "coverage": "1 C atom in the cell, or 1.1 on each nm²", "method": "Plane-wave PAW DFT in VASP 6.6.1, with its usual datasets at 450 eV. rev-vdW-DF2 made the structures, from the proposals of the learned potential PET-MAD. RPBE, BEEF-vdW and r²SCAN+rVV10 are single points on those, with all lengths scaled to each one's own lattice. The face is an ideal one, in a small cell with no other defect, and energies are electronic unless they say otherwise. The slab is Al54Sc18, 12.0 Å thick with its lowest 24 atoms held, in a cell of 0.87 nm² by 25.3 Å. Its k-mesh is 2×2 shifted for structures and 4×4 shifted for energies, which are extrapolated from a Gaussian smearing of 0.2 eV, and have a dipole correction. The slab's runs have no spin, and each state was tested for a magnet from one start in rev-vdW-DF2. Against rev-vdW-DF2's, lengths are +1.1% in RPBE, +0.1% in BEEF-vdW, -0.3% in r²SCAN+rVV10. A depth is measured from the surface that a ball of radius 4 Å traces as it rolls over the film's nuclei. An atom is on the face where that is negative, shallow down to 2.15 Å, and deep from there to 4.3 Å.", "search": "PET-MAD relaxed 166 starts of the atom, on the face and under it, and found 16 minima that leave the other atoms on their sites. DFT relaxed the lowest few of each zone. A zone's state is the lowest that ended there. Any structure in which whole planes of the film had slid was set aside, even if lower, since these values are for the unfaulted film. PET-MAD then tried 21 bands between near minima, and 48 pushes of the atom. A top is the highest saddle that DFT converged on the lowest route that was found between two states, and was followed down on both sides. A route may begin at any site on the face whose depth is less than −0.8 Å, since moves along the face are taken to be easier. A lower state or route may exist, and a hop this near the face needn't have the bulk's barrier.", "known_errors": ["Our check against measurements, mostly quoted ones, had only lone atoms in pure metals, with no halogen and only two on a lattice site. It added the interstitials' zero-point energies. For the deepest H's energy against the enthalpy of solution in the bulk, in 14 cases (H), rev-vdW-DF2 was off by a mean 0.11 eV (24% of their mean size), and by 21% in the changes between them, which met our mark. The first figure is 42% in RPBE, 52% in BEEF-vdW and 23% in r²SCAN+rVV10. For the face's state against the deepest, beside the enthalpy of segregation, in 15 cases (C, S, Si and H), rev-vdW-DF2 was off by a mean 0.29 eV (23% of their mean size), and by 56% in the changes between them, which missed our mark. The first figure is 25% in RPBE, 25% in BEEF-vdW and 30% in r²SCAN+rVV10. Those on a lattice site were off by 0.70 eV (50%) and 0.75 eV (79%), against measurements that we had marked beforehand as weak.", "For the barriers against measured ones, most of which are of diffusion in the bulk and were set beside the inner hop's, in 15 cases (C, H, N and O), rev-vdW-DF2 was off by a mean 0.24 eV (18% of their mean size), and by 34% in the changes between them, which missed our mark. The first figure is 17% in RPBE, 19% in BEEF-vdW and 19% in r²SCAN+rVV10.", "In random samples, the differences between a case's states and tops moved by a mean 0.01 eV (1% of their mean size) and at most 0.10 eV, in 174 cases, with two more k-points each way in rev-vdW-DF2. Lone atoms' formation energies then moved by a mean 0.01 eV (1% of their mean size) and at most 0.14 eV, in 171 cases. The Bader charges' grid wasn't tested.", "Our DFT code, a second code with its own datasets, differed on the energies between states and tops by a mean 0.02 eV (1% of their mean size) and at most 0.14 eV, in 122 cases, and in r²SCAN+rVV10 by a mean 0.02 eV (1% of their mean size) and at most 0.15 eV, in 122 cases. It didn't repeat the formation energies.", "On lattice sites, a larger slab moved those differences in rev-vdW-DF2 by a mean 0.11 eV (13% of their mean size) and at most 0.53 eV, in 18 cases, and the formation energies by a mean 0.09 eV (5% of their mean size) and at most 0.59 eV, in 20 cases.", "Between the atoms, a larger slab moved those differences in rev-vdW-DF2 by a mean 0.08 eV (4% of their mean size) and at most 0.37 eV, in 9 cases, and the formation energies by a mean 0.05 eV (4% of their mean size) and at most 0.20 eV, in 9 cases.", "With three times the starts, on the same potential, 1 of 119 states and 1 of 15 tops were new or over 0.05 eV lower."], "states": {"on the face": {"formation_energy_eV": {"from": "CH4 less 2 H2, in the gas", "rev-vdW-DF2": 1.86, "RPBE": 2.24, "BEEF-vdW": 1.95, "r²SCAN+rVV10": 1.94, "range": "0.38 eV, 19% of their mean size", "signs": "agree"}, "in_rev-vdW-DF2": {"depth_Å": -0.65, "height_over_the_clean_face's_outermost_atoms_Å": 0.02, "nearest_neighbours_Å": {"Al": [1.97, 1.97, 1.97], "Sc": [2.43]}, "bader_charge_e": -2.44, "largest_move_of_a_film_atom_Å": 0.3, "strain_energy_of_the_film_without_its_guests_on_the_structures_mesh_eV": 0.34, "wavenumbers_cm-1": "280 552 553", "it_and_its_neighbours_Å": "C 0.00 0.00 0.02; Al -1.96 0.00 -0.13; Al 0.98 -1.70 -0.13; Al 0.98 1.70 -0.12; Sc 0.00 0.00 -2.42"}}, "shallow": {"formation_energy_eV": {"from": "CH4 less 2 H2, in the gas", "rev-vdW-DF2": 1.34, "RPBE": 1.84, "BEEF-vdW": 1.59, "r²SCAN+rVV10": 1.55, "range": "0.50 eV, 32% of their mean size", "signs": "agree"}, "energy_over_that_on_the_face_eV": {"rev-vdW-DF2": -0.52, "RPBE": -0.4, "BEEF-vdW": -0.35, "r²SCAN+rVV10": -0.39, "range": "0.17 eV, 41% of their mean size", "signs": "agree"}, "in_rev-vdW-DF2": {"depth_Å": 0.83, "height_over_the_clean_face's_outermost_atoms_Å": -1.3, "nearest_neighbours_Å": {"Al": [2.06, 2.06, 2.09, 2.09], "Sc": [2.13, 2.21]}, "bader_charge_e": -2.94, "largest_move_of_a_film_atom_Å": 0.17, "strain_energy_of_the_film_without_its_guests_on_the_structures_mesh_eV": 0.18, "wavenumbers_cm-1": "507 524 583", "it_and_its_neighbours_Å": "C 0.00 0.00 -1.30; Al -1.67 0.00 -2.51; Al 0.84 -1.45 -2.51; Al 1.69 0.00 -0.08; Al -0.85 1.46 -0.08; Sc -0.89 -1.54 -0.12; Sc 0.87 1.51 -2.66"}}, "deep": {"formation_energy_eV": {"from": "CH4 less 2 H2, in the gas", "rev-vdW-DF2": 1.62, "RPBE": 2.1, "BEEF-vdW": 1.88, "r²SCAN+rVV10": 1.85, "range": "0.48 eV, 26% of their mean size", "signs": "agree"}, "energy_over_that_on_the_face_eV": {"rev-vdW-DF2": -0.23, "RPBE": -0.13, "BEEF-vdW": -0.07, "r²SCAN+rVV10": -0.09, "range": "0.16 eV, 123% of their mean size", "signs": "agree"}, "in_rev-vdW-DF2": {"depth_Å": 3.53, "height_over_the_clean_face's_outermost_atoms_Å": -3.7, "nearest_neighbours_Å": {"Al": [2.04, 2.04, 2.05, 2.05], "Sc": [2.16, 2.19]}, "bader_charge_e": -2.97, "largest_move_of_a_film_atom_Å": 0.2, "strain_energy_of_the_film_without_its_guests_on_the_structures_mesh_eV": 0.19, "wavenumbers_cm-1": "562 568 581", "it_and_its_neighbours_Å": "C 0.00 0.00 -3.70; Al -1.65 0.02 -4.90; Al 0.85 -1.42 -4.90; Al 1.67 0.02 -2.50; Al -0.81 1.46 -2.50; Sc -0.87 -1.51 -2.44; Sc 0.90 1.55 -4.97"}}}, "barriers": {"rates": "By transition-state theory for one atom, at kT/h over the highest in free energy of the top and the two states, with no tunnelling or count of equivalent paths. Only that atom vibrates, harmonically and as in rev-vdW-DF2, with modes under 50 cm⁻¹ raised to that. At a top it has the two modes across its own motion.", "°C": [200, 300, 400], "from the face to the shallow state": {"route": "PET-MAD's route has 1 saddle. DFT tried the tops of 2 routes.", "inward": {"barrier_eV": {"rev-vdW-DF2": 0.68, "RPBE": 0.74, "BEEF-vdW": 0.8, "r²SCAN+rVV10": 0.9, "range": "0.22 eV, 28% of their mean size"}, "rev-vdW-DF2_zero_point_change_to_the_top_eV": -0.02, "rev-vdW-DF2_prefactor_at_300_°C_per_s": "6.3e+12", "log10_rate_constant_per_s": {"rev-vdW-DF2": [5.7, 6.9, 7.8], "RPBE": [5.0, 6.4, 7.4], "BEEF-vdW": [4.4, 5.9, 7.0], "r²SCAN+rVV10": [3.3, 5.0, 6.2], "range": [2.4, 1.9, 1.6]}}, "outward": {"barrier_eV": {"rev-vdW-DF2": 1.2, "RPBE": 1.14, "BEEF-vdW": 1.15, "r²SCAN+rVV10": 1.29, "range": "0.15 eV, 13% of their mean size"}, "rev-vdW-DF2_zero_point_change_to_the_top_eV": -0.03, "rev-vdW-DF2_prefactor_at_300_°C_per_s": "9.0e+12", "log10_rate_constant_per_s": {"rev-vdW-DF2": [0.4, 2.7, 4.2], "RPBE": [1.1, 3.2, 4.7], "BEEF-vdW": [1.0, 3.1, 4.6], "r²SCAN+rVV10": [-0.5, 1.9, 3.6], "range": [1.6, 1.3, 1.1]}}, "top_in_rev-vdW-DF2": {"depth_Å": 0.13, "height_over_the_clean_face's_outermost_atoms_Å": -0.58, "nearest_neighbours_Å": {"Al": [1.92, 1.92], "Sc": [2.19, 2.22]}, "bader_charge_e": -2.36, "largest_move_of_a_film_atom_Å": 0.36, "strain_energy_of_the_film_without_its_guests_on_the_structures_mesh_eV": 0.48, "wavenumbers_cm-1": "418 697", "it_and_its_neighbours_Å": "C 0.00 0.00 -0.58; Al -1.46 1.09 0.03; Al 1.68 -0.72 0.03; Sc -1.08 -1.88 -0.23; Sc 0.51 0.88 -2.56"}, "minima_on_its_two_sides_in_rev-vdW-DF2": {"outer": {"is": "on the face", "depth_Å": -0.66, "eV_against_the_top_on_the_structures_mesh": -0.64}, "inner": {"is": "shallow", "depth_Å": 0.83, "eV_against_the_top_on_the_structures_mesh": -1.18}}}, "from the shallow state to the deep state": {"route": "PET-MAD's route has 4 saddles, of which DFT tried the highest 4. DFT tried the tops of 2 routes.", "inward": {"barrier_eV": {"rev-vdW-DF2": 1.98, "RPBE": 1.91, "BEEF-vdW": 1.98, "r²SCAN+rVV10": 2.17, "range": "0.26 eV, 13% of their mean size"}, "rev-vdW-DF2_zero_point_change_to_the_top_eV": -0.03, "rev-vdW-DF2_prefactor_at_300_°C_per_s": "9.1e+12", "log10_rate_constant_per_s": {"rev-vdW-DF2": [-7.9, -4.2, -1.6], "RPBE": [-7.1, -3.6, -1.1], "BEEF-vdW": [-7.9, -4.2, -1.6], "r²SCAN+rVV10": [-9.9, -5.9, -3.0], "range": [2.8, 2.3, 1.9]}}, "outward": {"barrier_eV": {"rev-vdW-DF2": 1.7, "RPBE": 1.65, "BEEF-vdW": 1.69, "r²SCAN+rVV10": 1.87, "range": "0.22 eV, 13% of their mean size"}, "rev-vdW-DF2_zero_point_change_to_the_top_eV": -0.04, "rev-vdW-DF2_prefactor_at_300_°C_per_s": "9.9e+12", "log10_rate_constant_per_s": {"rev-vdW-DF2": [-4.7, -1.6, 0.6], "RPBE": [-4.2, -1.2, 0.9], "BEEF-vdW": [-4.7, -1.6, 0.6], "r²SCAN+rVV10": [-6.6, -3.1, -0.7], "range": [2.4, 1.9, 1.6]}}, "top_in_rev-vdW-DF2": {"depth_Å": 3.51, "height_over_the_clean_face's_outermost_atoms_Å": -3.69, "nearest_neighbours_Å": {"Al": [1.92, 1.94, 2.36], "Sc": [2.18, 2.24]}, "bader_charge_e": -2.48, "largest_move_of_a_film_atom_Å": 0.57, "strain_energy_of_the_film_without_its_guests_on_the_structures_mesh_eV": 0.87, "wavenumbers_cm-1": "401 729", "it_and_its_neighbours_Å": "C 0.00 0.00 -3.69; Al -0.02 0.96 -2.03; Al -0.93 -0.89 -5.14; Sc 1.67 0.69 -4.92; Sc -0.07 -1.98 -2.65; Al -0.84 1.95 -4.71"}, "minima_on_its_two_sides_in_rev-vdW-DF2": {"outer": {"is": "deep", "depth_Å": 3.34, "eV_against_the_top_on_the_structures_mesh": -0.37}, "inner": {"is": "deep", "depth_Å": 3.54, "eV_against_the_top_on_the_structures_mesh": -1.7}}}}, "doubts": ["Some of these results are doubtful; see the notes after them."], "notes_on_the_results": {"doubts": ["The deep state may be a magnet, as its test with spin gave no usable energy."]}, "run_times": ["rev-vdW-DF2 single points on a crystal at several volumes in VASP (4 atoms): 396 s on 16 vCPUs (AMD EPYC).", "RPBE single points on a crystal at several volumes in VASP (4 atoms): 30 s on 16 vCPUs (AMD EPYC).", "BEEF-vdW single points on a crystal at several volumes in VASP (4 atoms): 408 s on 16 vCPUs (AMD EPYC).", "r²SCAN+rVV10 single points on a crystal at several volumes in VASP (4 atoms): 170 s on 16 vCPUs (AMD EPYC).", "a search with the learned potential PET-MAD, 6 runs (72 to 73 atoms): 21 to 705 s each on 16 vCPUs (AMD EPYC, Intel Xeon).", "rev-vdW-DF2 relaxation of a slab in VASP, with the learned potential PET-MAD choosing the steps, 6 runs (72 to 73 atoms): 397 to 769 s each on 16 vCPUs (AMD EPYC).", "rev-vdW-DF2 single point on a slab in VASP, with Bader's charges by critic2, 6 runs (72 to 73 atoms): 376 to 669 s each on 16 vCPUs (AMD EPYC, Intel Xeon).", "RPBE, BEEF-vdW and r²SCAN+rVV10 single points on a slab in VASP, 6 runs (72 to 73 atoms): 2,442 to 3,392 s each on 16 vCPUs (AMD EPYC, Intel Xeon).", "rev-vdW-DF2 test for spin in VASP (72 atoms): 769 s on 16 vCPUs (AMD EPYC).", "rev-vdW-DF2 test for spin, force constants of a guest, and single point without it in VASP, 5 runs (73 atoms): 1,450 to 3,645 s each on 16 vCPUs (AMD EPYC).", "rev-vdW-DF2 search for a saddle in VASP, with the learned potential PET-MAD choosing the steps, 7 runs (73 atoms): 680 to 881 s each on 16 vCPUs (AMD EPYC, Intel Xeon).", "rev-vdW-DF2 relaxations from a saddle's two sides in VASP, with the learned potential PET-MAD choosing the steps, 2 runs (73 atoms): 1,475 to 1,876 s each on 16 vCPUs (AMD EPYC).", "rev-vdW-DF2 relaxation of a molecule, and its single points in four functionals, in VASP, 2 runs (2 to 5 atoms): 132 to 153 s each on 16 vCPUs (AMD EPYC)."]}